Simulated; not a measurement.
{"formula": "Nb3Se5", "space_group": "P1", "property": "core-level shift in X-ray photoemission", "of": {"line": "Se 3d", "reference": "2H-NbSe₂, in space group 194"}, "method": {"name": "r²SCAN without spin–orbit coupling, with a core electron lifted to the Fermi level on one atom in a supercell of 64 atoms, and the valence electrons relaxed (ΔSCF). Our own script subtracts the reference crystal's result", "program": "VASP 6.6.1", "known_error": "In our tests on 43 lines of metals it missed the measured shifts by 0.3 eV on average, and Pd's and Pt's in intermetallics were about 0.6 too high."}, "notes": ["The sites of Se are numbered as the structure lists them, and a value without a site is the mean over its atoms.", "A positive shift is a higher binding energy than the reference's. The initial-state part is from the level's depth in the ground state, and the screening part is positive where the hole is screened less well than in the reference. Satellites, vibrations and surfaces are left out.", "The level's depth is from the crystal's own cell, and the screening part from two runs of the supercell with the same settings, with the hole and without. There the hole's atom is a species of its own, and the others may have softer PAW files.", "The reference was calculated at its measured structure."], "caution": "The crystal's structure or ground state is in some doubt; see the notes after the results.", "structure": {"cell": {"a": 6.088, "b": 7.472, "c": 8.282, "alpha": 108.23, "beta": 97.22, "gamma": 105.58}, "sites": [["Nb", "1a", 0, 0, 0], ["Nb", "1a", 0.0736, 0.3115, 0.7826], ["Nb", "1a", 0.1961, 0.3892, 0.4043], ["Nb", "1a", 0.4046, 0.7865, 0.7995], ["Nb", "1a", 0.599, 0.1906, 0.1942], ["Nb", "1a", 0.8044, 0.5838, 0.599], ["Se", "1a", 0.0353, 0.6493, 0.9169], ["Se", "1a", 0.1039, 0.9454, 0.6899], ["Se", "1a", 0.2319, 0.0352, 0.2992], ["Se", "1a", 0.305, 0.3578, 0.0982], ["Se", "1a", 0.4541, 0.4303, 0.7055], ["Se", "1a", 0.5017, 0.7433, 0.4962], ["Se", "1a", 0.6355, 0.837, 0.1025], ["Se", "1a", 0.6975, 0.151, 0.8899], ["Se", "1a", 0.8151, 0.2132, 0.4882], ["Se", "1a", 0.9037, 0.5491, 0.2973]], "relaxed_in": "r²SCAN", "starting_structure": "a guess, made by putting other elements into another crystal's structure, and relaxing or resizing it with learned potentials"}, "values": {"binding_energy_from_the_fermi_level_eV": 54.22, "binding_energy_shift_eV": 1.12, "initial_state_part_eV": 0.87, "screening_part_eV": 0.25, "binding_energy_from_the_fermi_level_by_site_eV": {"Se1": 54.65, "Se2": 54.38, "Se3": 53.76, "Se4": 54.41, "Se5": 54.68, "Se6": 53.7, "Se7": 53.8, "Se8": 54.46, "Se9": 54.67, "Se10": 53.72}, "binding_energy_shift_by_site_eV": {"Se1": 1.55, "Se2": 1.28, "Se3": 0.66, "Se4": 1.31, "Se5": 1.58, "Se6": 0.6, "Se7": 0.7, "Se8": 1.36, "Se9": 1.57, "Se10": 0.62}, "initial_state_part_by_site_eV": {"Se1": 1.32, "Se2": 1.04, "Se3": 0.38, "Se4": 1.04, "Se5": 1.39, "Se6": 0.35, "Se7": 0.43, "Se8": 1.08, "Se9": 1.35, "Se10": 0.36}, "screening_part_by_site_eV": {"Se1": 0.23, "Se2": 0.24, "Se3": 0.28, "Se4": 0.27, "Se5": 0.19, "Se6": 0.25, "Se7": 0.27, "Se8": 0.28, "Se9": 0.22, "Se10": 0.26}, "counted_from": "the Fermi level", "reference_counted_from": "the Fermi level"}, "ground_state": {"method": "r²SCAN", "program": "our DFT code", "energy_above_hull_meV_per_atom": 20, "magnetic_order": "none"}, "notes_on_the_results": {"notes": ["The remaining notes are on the crystal's structure and ground state.", "The ground state's bands, in r²SCAN, touch or overlap only slightly, and that functional can close a real gap."]}, "run_times": {"this_property": ["VASP, r²SCAN ground state with its core levels, 2 runs: 56 s (6 atoms, 784 k-points) and 13 min (16 atoms, 288 k-points) on 16 vCPUs (AMD EPYC).", "VASP, r²SCAN ΔSCF core-level binding energy from a ground state and a core-hole run, 11 runs (3×3×3 k-mesh): from 11 min (54 atoms) to 32 min (64 atoms) on 16 vCPUs, summing to 4.5 h.", "Together these used 75 vCPU-hours.", "Its runs, timed or not, include those on its reference."]}}